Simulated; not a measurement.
{"formula": "Cr2Pd9In", "space_group": "P4/mmm", "property": "orbital make-up of the electronic states", "method": {"name": "r²SCAN, with Löwdin's projections of the states", "program": "our DFT code", "known_error": "In our tests on 61 crystals, our DFT code and VASP agreed within 0.05 eV on a centre and 1 point on a share nine times in ten, but another choice of orbitals often changes a share by 10 to 60% of itself, and typically moves a centre by 0.1 eV, or by 0.3 for an early metal's d and 0.7 for a metal's p."}, "notes": ["Our DFT code projects the states on free atoms' orbitals, made orthogonal by Löwdin's method, and our own script averages over energy, so counts and shares are approximate.", "A shell's centre is the mean energy of the middle 80% of its filled states, over all its element's atoms, and its marks are the means around their 10% and 90% points. Its count includes its share of the bonds, so a formally empty shell has one too.", "Energies are from the Fermi level, and states are counted down to −12 eV, or −17 for Cr 3d, In 5s and In 5p. A shell may have gaps between its marks, so its centre is a mean and needn't be a level. Weight in a distant band can pull a mark far out, and the centre too.", "Densities of states are of both spins, and are converged to about 5%, except beside narrow peaks and in dips. Those at the Fermi level are averaged over about 0.1 eV, so beside a steep edge they take in its tail.", "The rest of the states lies in shells that aren't named, such as most elements' outer s, or in no orbital, as between the atoms. Most metals' empty p shells aren't projected on, so their neighbours' counts and shares take in part of that weight.", "These states are calculated without spin–orbit coupling, which would split In 5p.", "The remaining notes are on the crystal's structure and ground state.", "r²SCAN puts the magnetic metals Cr, Fe and Co too low in energy beside many of their compounds, so one that has been made can seem unstable, most of all where that element is among its competing phases.", "r²SCAN can give a metal moments that are too large, or that the real one lacks, and can choose the wrong order."], "structure": {"cell": {"a": 3.925, "c": 11.797}, "sites": [["Cr", "2g", 0, 0, 0.3373], ["Pd", "1c", 0.5, 0.5, 0], ["Pd", "2e", 0, 0.5, 0.5], ["Pd", "2h", 0.5, 0.5, 0.3374], ["Pd", "4i", 0, 0.5, 0.174], ["In", "1a", 0, 0, 0]], "relaxed_in": "r²SCAN", "starting_structure": "a calculated one from the Alexandria database"}, "values": {"filled_shells": {"Cr 3d": {"electrons_per_atom": 4.8, "centre_eV": -1.8, "lower_mark_eV": -4.3, "upper_mark_eV": -0.3}, "Pd 4d": {"electrons_per_atom": 9.3, "centre_eV": -2.71, "lower_mark_eV": -4.6, "upper_mark_eV": -0.8}, "In 5s": {"electrons_per_atom": 1.1, "centre_eV": -5.99, "lower_mark_eV": -8.0, "upper_mark_eV": -0.8}, "In 5p": {"electrons_per_atom": 1.9, "centre_eV": -3.75, "lower_mark_eV": -5.7, "upper_mark_eV": -1.2}}, "states_at_the_fermi_level_per_eV_per_atom": 1.04, "mean_states_per_eV_per_atom_in_ranges_from_the_fermi_level": {"−1.5 to 0 eV": 1.36, "−0.3 to 0 eV": 1.27, "0 to 0.3 eV": 0.62, "0 to 1.5 eV": 0.39}, "shares_at_the_fermi_level_percent": {"Pd 4d": 68, "Cr 3d": 24, "In 5p": 1, "In 5s": 1, "the rest": 6}, "states_at_the_fermi_level_per_eV_per_atom_of_its_element": {"Cr 3d": 1.47, "Pd 4d": 0.94, "In 5s": 0.12, "In 5p": 0.16}}, "ground_state": {"method": "r²SCAN", "program": "our DFT code", "energy_above_hull_meV_per_atom": 10, "magnetic_order": "antiferromagnetic"}, "notes_on_the_results": {"notes": ["Within 1.5 eV of the Fermi level the density of states, per eV and atom and averaged over about 0.1 eV, is highest (2.02) at the lower end of that range. Within 1.5 eV of the Fermi level it is lowest (0.16) at the upper end of that range."]}, "run_times": {"this_property": ["Our DFT code, r²SCAN single point with density of states (24 atoms, 7×7×7 k-mesh, 12×12×12 k-mesh for the density of states, spin-polarised): 4.3 min on 16 vCPUs (AMD EPYC)."]}}